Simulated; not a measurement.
{"step": "CH3CH2OH* → CH2CH2OH* + H*", "covered_by": "O*, 10 in the cell, or 9.8 a nm²", "face": "Ru(0001)", "about": "Part of a network of reactions for the thermal atomic layer deposition of Ru on itself. The slab was cut from the crystal at rev-vdW-DF2's lattice (a = 2.711, c = 4.276 Å), and is 6.4 Å thick, with its lowest 50% of atoms held. In rev-vdW-DF2's tests of this slab with Cl, CO and an adatom, a finer k-mesh than the energies' moved an energy of adsorption by up to 0.01 eV (0.5%), a wider cell (where the site was the same) by 0.01 eV (0.6%), and more held layers by 0.07 eV (3.3%), where the percentages are of those energies' mean size.", "method": "Plane-wave PAW DFT in our DFT code. rev-vdW-DF2 made the structures and vibrations, from starts that learned potentials proposed, and r²SCAN+rVV10, optB88-vdW and RPBE are single points on those structures. optB88-vdW is close kin to rev-vdW-DF2, so their agreement shows little. RPBE has no dispersion, so it binds large fragments too weakly, to the slab and to each other. A star marks what is adsorbed. Energies are electronic, with no zero-point energy unless they say so. PET-MAD ran with D3 dispersion. The slab is Ru64, with its lowest 32 atoms held, in a cell of 1.02 nm² by 25 Å, with a dipole correction. Its k-mesh is 2×2 shifted for structures and 3×3 shifted for energies, which are extrapolated from a Gaussian smearing of 0.2 eV. Each energy had a search for lower electronic states. rev-vdW-DF2's also tested for a magnet, and the other methods have spin only where it found one. In a bond or a structure the slab's atoms are marked (s) and the layer's (l), and z is from the slab's highest atom under the layer alone. Atoms count as bonded within 1.22 times the sum of their covalent radii plus 0.1 Å, and hollows of different stacking aren't told apart. Wavenumbers are with the slab held still, so by the reduced mass the stretch of a bond to one of its atoms is too low, by up to about half where that atom is much the lighter. The layer is held still too, so the stretch of a heavy atom's bond to one of its light atoms can be several times too low. The layer's copies are spectators, and whatever the equation names is added to them. Every structure has that same count, which stay whole on the slab but are arranged anew, and its energy is taken against the layer alone, as its own search arranged it, which needn't be the lowest way. What is added can squeeze the spectators into the rest of a small cell, which can cost more than on a wide face at this coverage. Only a metal atom that is added, bare or in a complex, may bond to spectators, and not if one of its ligands is their like. Any other bond to one counts as another species, and so as another step. Whether such a layer would form, or last at a process's temperature, isn't tested here. Each reactant and product is at its lowest found, in a cell of its own with the whole layer.", "the_layer_alone_in_rev-vdW-DF2": {"copies_by_their_bonds": {"O to 3 Ru": 10}}, "search": "The learned potential PET-MAD began 18 scans and 40 guesses with the bonds half made, tried tops in 64 further arrangements of the spectators, and refined the lowest. DFT tried 3 of its lowest paths, and a lower one may exist. Moves between sites, of the spectators too, are taken to be faster than the step.", "known_errors": ["Against 15 barriers of small molecules on Ru, Rh, Ir and NiAl, derived from measurements (three are those of functionals that match molecular beams, one of them RPBE), the mean absolute error was 0.41 eV (46% of the mean size) in rev-vdW-DF2, 0.50 (55%) in r²SCAN+rVV10, 0.35 (39%) in optB88-vdW and 0.16 (18%) in RPBE. On average rev-vdW-DF2 put the 7 from the gas 0.56 eV (77%) too low, the 5 splittings on the surface 0.29 eV (31%) too low and the 3 recombinations 0.28 eV (22%) too high. In rev-vdW-DF2, 29 differences between them of over 0.2 eV (0.87 on average) were 58% off, and 86% had the right sign. So rev-vdW-DF2 missed our pass mark (0.2 eV and 25%, with differences under 50% off and 85% right in sign). RPBE met it. Trends between faces are barely tested. No measured case had a halogen, a precursor or a large ligand, or was on Mo or a silicide.", "That check is of clean faces. Among spectators only two values were checked, water's binding among O on Ru and CO's barrier to burning among O on Rh (with 0.44 of a layer, against the measured 0.5), and the mean absolute error was 0.18 eV (20% of the mean size) in rev-vdW-DF2, 0.33 (37%) in r²SCAN+rVV10, 0.18 (21%) in optB88-vdW and 0.27 (30%) in RPBE. These are too few for a pass.", "A lower arrangement may exist. A fragment that is no step's reactant has seldom had such a start.", "Of 161 random states and tops on covered faces, a search twice as long from another seed found one lower by over 0.1 eV for 29 (18%), by 1.12 eV at most, and only a higher one for 25. It found one for 1 of the 2 that had none.", "In 14 random cases with no spin in the narrower cells, VASP's r²SCAN+rVV10 gave the saddles' heights over their two ends within 0.008 eV of this program's on average (1.0% of their mean size), and 0.04 eV at worst."], "outcome": "The top is a saddle that was converged on DFT's forces, with a negative curvature along its mode. DFT relaxations from its two sides gave the structures before and after it. Those could stop at 0.05 eV/Å, so either may be a shelf and no true minimum.", "top_above_the_reactants_eV": {"covered": {"rev-vdW-DF2": 0.95, "r²SCAN+rVV10": 0.96, "optB88-vdW": 1.07, "RPBE": 1.31, "range": "0.36 eV, 34% of their mean size (0.12 eV without RPBE)"}, "clean": {"rev-vdW-DF2": 0.59, "r²SCAN+rVV10": 0.56, "optB88-vdW": 0.7, "RPBE": 0.87}}, "top_above_the_free_molecule_eV": {"covered": {"rev-vdW-DF2": -0.22, "r²SCAN+rVV10": -0.47, "optB88-vdW": -0.18, "RPBE": 1.09, "range": "1.56 eV, 318% of their mean size (0.29 eV without RPBE)", "signs": "differ, but only by RPBE's"}, "clean": {"rev-vdW-DF2": -0.24, "r²SCAN+rVV10": -0.45, "optB88-vdW": -0.17, "RPBE": 0.84}}, "top_above_the_products_eV": {"covered": {"rev-vdW-DF2": 0.31, "r²SCAN+rVV10": 0.38, "optB88-vdW": 0.31, "RPBE": 0.26, "range": "0.12 eV, 38% of their mean size (0.07 eV without RPBE)"}, "clean": {"rev-vdW-DF2": 0.85, "r²SCAN+rVV10": 0.95, "optB88-vdW": 0.81, "RPBE": 0.74}}, "reaction_energy_eV": {"covered": {"rev-vdW-DF2": 0.64, "r²SCAN+rVV10": 0.58, "optB88-vdW": 0.76, "RPBE": 1.05, "range": "0.47 eV, 62% of their mean size (0.18 eV without RPBE)", "signs": "agree"}, "clean": {"rev-vdW-DF2": -0.26, "r²SCAN+rVV10": -0.38, "optB88-vdW": -0.11, "RPBE": 0.13}}, "rise_of_the_top_from_the_clean_face_eV": {"rev-vdW-DF2": 0.03, "r²SCAN+rVV10": -0.01, "optB88-vdW": -0.01, "RPBE": 0.25, "range": "0.26 eV, of values near zero (0.04 eV without RPBE)", "signs": "too near zero to tell"}, "rates": {"about": "By transition-state theory, at kT/h over the highest in free energy of the top and the two sides, with no tunnelling, diffusion or count of equivalent paths. Where two fragments meet, a constant is per site, and is to be multiplied by both coverages. The adsorbate's atoms vibrate harmonically on a rigid slab, with imaginary modes and those under 50 cm⁻¹ raised to that, which understates the entropy of what is loosely bound. They leave out the layer's own vibrations and the entropy of its arrangements.", "°C": [200, 300, 400], "forward": {"rev-vdW-DF2_zero_point_change_to_the_top_eV": -0.14, "rev-vdW-DF2_prefactor_over_the_top_at_300_°C_per_s": "4.0e+11", "log10_rate_constant_per_s": {"rev-vdW-DF2": [3.0, 4.5, 5.6], "r²SCAN+rVV10": [2.9, 4.4, 5.5], "optB88-vdW": [1.7, 3.4, 4.7], "RPBE": [-0.9, 1.3, 2.9], "range": [3.9, 3.2, 2.7], "range_without_RPBE": [1.3, 1.1, 0.9]}}, "backward": {"rev-vdW-DF2_zero_point_change_to_the_top_eV": -0.03, "rev-vdW-DF2_prefactor_over_the_top_at_300_°C_per_s": "1.0e+13", "log10_rate_constant_per_s": {"rev-vdW-DF2": [10.0, 10.5, 11.0], "r²SCAN+rVV10": [9.2, 9.9, 10.4], "optB88-vdW": [9.9, 10.5, 10.9], "RPBE": [10.5, 11.0, 11.3], "range": [1.3, 1.1, 0.9], "range_without_RPBE": [0.8, 0.6, 0.6]}}, "from_the_gas": {"about": "Of an ideal gas that is trapped at every collision, and then either leaves or takes this step, on 15 sites a nm². It assumes a free way to where the path begins, which may be a ready hole in the layer, so the real chance may be orders of magnitude lower.", "collisions_per_site_and_s_at_10_Pa": [12000.0, 11000.0, 10000.0], "log10_chance_per_collision_if_the_way_in_is_free": {"rev-vdW-DF2": [-2.3, -2.8, -3.1], "r²SCAN+rVV10": [-0.2, -0.7, -1.2], "optB88-vdW": [-2.7, -3.1, -3.3], "RPBE": [-16.3, -14.3, -12.9], "range": [16.1, 13.6, 11.7], "range_without_RPBE": [2.5, 2.4, 2.1]}}}, "in_rev-vdW-DF2": {"apart": {"CH3CH2OH*": "O to 1 Ru", "CH2CH2OH*": "C to 1 Ru; O to 1 Ru", "H*": "H to 3 Ru"}, "along_the_path": {"before": {"eV_against_the_top_on_the_structures_mesh": -0.75, "parting_C1–H4_Å": 1.13, "bonded": "O to 1 Ru"}, "top": {"eV_against_the_top_on_the_structures_mesh": 0.0, "parting_C1–H4_Å": 1.62, "bonded": "C to 1 Ru; H to 1 Ru; O to 1 Ru"}, "after": {"eV_against_the_top_on_the_structures_mesh": -0.27, "parting_C1–H4_Å": 2.26, "bonded": "C to 1 Ru; H to 3 Ru; O to 1 Ru"}}, "at_the_top": {"bonds_to_the_slab_Å": {"C1–Ru(s)": [2.3], "H4–Ru(s)": [1.69], "O8–Ru(s)": [2.2]}, "own_bonds_Å": {"C1–H2": 1.11, "C1–H3": 1.1, "C1–C5": 1.51, "C5–H6": 1.1, "C5–H7": 1.1, "C5–O8": 1.46, "O8–H9": 0.98}, "bader_charge_e": 0.02, "bader_charges_e": {"C1": -0.18, "H2": 0.05, "H3": 0.07, "H4": -0.02, "C5": 0.44, "H6": 0.04, "H7": 0.07, "O8": -1.05, "H9": 0.59}, "work_function_eV": {"the_layer_alone": 6.38, "with_it": 5.4}, "wavenumbers_cm-1": "904i 129 139 173 262 302 361 420 532 629 721 892 915 1013 1103 1165 1221 1322 1354 1384 1437 1698 2918 2926 3008 3038 3452", "to_the_nearest_spectators_Å": ["H9–O(l) 2.10", "H3–O(l) 2.25", "H7–O(l) 2.46"], "structure_Å": "C1 0.00 0.00 2.21; H2 -0.08 -0.92 2.82; H3 1.02 0.37 2.36; H4 -0.12 -1.22 1.15; C5 -1.06 0.94 2.74; H6 -0.85 1.17 3.80; H7 -2.07 0.53 2.67; O8 -1.13 2.23 2.06; H9 -0.32 2.76 2.25; Ru(s) -0.03 -0.07 -0.09; Ru(s) -1.36 2.22 -0.13; O(l) 1.27 3.78 1.34; O(l) 2.72 1.43 1.33; O(l) -4.00 0.72 1.16"}}, "doubts": ["The barrier to getting through the layer from the gas has no estimate here, and may be what limits this step."], "run_times": ["a search for a fragment's layers with the learned potential PET-MAD (82 atoms): 707 s on 16 vCPUs (AMD EPYC).", "anneals by molecular dynamics, and relaxations with a learned potential, and not DFT (74 atoms): 107 s on one shared H100.", "relaxations with a learned potential, and not DFT (74 atoms): 1 s on one shared H100.", "rev-vdW-DF2 relaxation of a slab in our DFT code, 4 runs (74 atoms): 36 to 42 s each on 16 vCPUs (AMD EPYC).", "rev-vdW-DF2 single point on a slab in our DFT code, with a search for lower electronic states, 4 runs (74 to 83 atoms): 19 to 267 s each on 16 vCPUs (AMD EPYC).", "a search for a fragment's poses with the learned potential PET-MAD (73 atoms): 153 s on 16 vCPUs (AMD EPYC).", "a search for a step's saddles with the learned potential PET-MAD, 2 runs (73 to 83 atoms): 321 to 1,518 s each on 16 vCPUs (AMD EPYC, Intel Xeon).", "a search for a fragment's poses among spectators with the learned potential PET-MAD (83 atoms): 362 s on 16 vCPUs (Intel Xeon).", "rev-vdW-DF2 search for a saddle and its ends in our DFT code, with the learned potential PET-MAD choosing the steps (83 atoms): 746 s on 16 vCPUs (AMD EPYC).", "r²SCAN+rVV10 single point on a slab in our DFT code, with a search for lower electronic states, 2 runs (74 to 83 atoms): 116 to 448 s each on 16 vCPUs (AMD EPYC, Intel Xeon).", "optB88-vdW single point on a slab in our DFT code, with a search for lower electronic states, 2 runs (74 to 83 atoms): 38 to 327 s each on 16 vCPUs (AMD EPYC, Intel Xeon).", "RPBE single point on a slab in our DFT code, with a search for lower electronic states, 2 runs (74 to 83 atoms): 33 to 44 s each on 16 vCPUs (AMD EPYC).", "rev-vdW-DF2 force constants of an adsorbate by finite differences in our DFT code, 2 runs (83 atoms): 620 to 691 s each on 16 vCPUs (Intel Xeon)."]}